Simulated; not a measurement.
{"formula": "Li2Mg2IrAuIn2", "space_group": "P-4m2", "property": "relaxed structure and formation energy", "method": {"name": "r²SCAN", "program": "dft", "known_error": "On alloys and other crystals with few anions or none in our tests, it missed measured formation enthalpies by 0.05 eV per atom and volumes by 1.5% on average. Its competing phases and elements may have used any of our builds. Put on one zero, their energies agreed within 0.13 meV per atom in nine of ten, but about one magnetic run in fifty ended in another state."}, "notes": ["A learned potential took the relaxation's first steps, and DFT finished it. No distortion of lower symmetry was looked for, except any that an order of spins or orbitals brings, so the crystal may be unstable against one.", "The values with spin–orbit coupling rest on a further run, with no atom moved. All the others leave it out.", "The hull is built from a list of measured and predicted phases of these elements, in the same method. Most of those were relaxed by a learned potential and then loosely by DFT, which in a few left the potential's cell as it was.", "In our tests the cohesive energies of 22 transition metals missed by 0.4 eV per atom on average, and a compound carries its elements' errors in proportion.", "The states at the Fermi level are averaged over about 0.1 eV.", "A label such as Li1 counts that element's sites, in the structure's order.", "Our list of phases has no other structure of this formula, so none was compared."], "values": {"formation_energy_eV_per_atom": -0.484, "energy_above_hull_meV_per_atom": 0, "cohesive_energy_eV_per_atom": 3.22, "band_gap_eV": 0.0, "states_at_fermi_level_per_eV_per_atom": 0.35, "unenhanced_sommerfeld_coefficient_mJ_per_K2_per_mol_of_atoms": 0.82, "density_g_per_cm3": 8.25, "volume_Å3_per_atom": 17.14, "magnetic_order": "none", "formation_energy_with_spin_orbit_eV_per_atom": -0.486, "band_gap_with_spin_orbit_eV": 0.0, "states_at_fermi_level_with_spin_orbit_per_eV_per_atom": 0.36, "dimensions_of_bonding": 3, "is_polar": false, "nearest_neighbours_Å": {"Ir–In": 2.76, "Li–In": 2.76, "Li–Mg": 2.77, "Mg–Au": 2.86}, "neighbours": {"Li1": "4 In at 2.76 Å, 4 Mg at 2.77 Å, 4 Ir at 3.23 Å and 2 Au at 3.28 Å", "Li2": "4 Mg at 2.86 Å, 4 In at 2.87 Å, 4 Au at 3.23 Å and 2 Ir at 3.28 Å", "Mg": "4 Li (2 at 2.77 and 2 at 2.86 Å), 2 Ir at 2.77 Å, 2 Au at 2.86 Å and 5 In (1 at 3.10 and 4 at 3.23 Å)", "Ir": "4 In at 2.76 Å, 4 Mg at 2.77 Å and 6 Li (4 at 3.23 and 2 at 3.28 Å)", "Au": "4 Mg at 2.86 Å, 4 In at 2.87 Å and 6 Li (4 at 3.23 and 2 at 3.28 Å)", "In": "4 Li (2 at 2.76 and 2 at 2.87 Å), 2 Ir at 2.76 Å, 2 Au at 2.87 Å and 5 Mg (1 at 3.10 and 4 at 3.23 Å)"}, "lowest_mixture_of_other_formulas": [{"formula": "LiMgAuIn", "space_group": "F-43m", "share_of_atoms": 0.5, "formation_energy_eV_per_atom": -0.507, "structure_is_from": "Alexandria"}, {"formula": "LiMgIrIn", "space_group": "F-43m", "share_of_atoms": 0.5, "formation_energy_eV_per_atom": -0.445, "structure_is_from": "OQMD"}], "energy_above_that_mixture_meV_per_atom": -8}, "structure": {"cell": {"a": 4.575, "c": 6.55}, "sites": [["Li", "1a", 0, 0, 0], ["Li", "1c", 0.5, 0.5, 0.5], ["Mg", "2g", 0, 0.5, 0.2388], ["Ir", "1b", 0.5, 0.5, 0], ["Au", "1d", 0, 0, 0.5], ["In", "2g", 0, 0.5, 0.7653]], "relaxed_in": "r²SCAN", "before_relaxation": {"source": "a calculated one from the Open Quantum Materials Database", "space_group": "P-4m2", "cell": {"a": 4.608, "c": 6.568}, "sites": [["Li", "1a", 0, 0, 0], ["Li", "1c", 0.5, 0.5, 0.5], ["Mg", "2g", 0, 0.5, 0.2401], ["Ir", "1b", 0.5, 0.5, 0], ["Au", "1d", 0, 0, 0.5], ["In", "2g", 0, 0.5, 0.7644]]}}, "notes_on_the_results": {"notes": ["The formation energy is relative to bcc Li, hcp Mg, fcc Ir, fcc Au and tetragonal In.", "No lower state came from starting with parallel or opposed spins."]}, "run_times": {"relaxation_and_ground_state": ["The learned potential PET-MAD, first guess at the structure, which DFT may not use (8 atoms): 15 s on 4 vCPUs (AMD EPYC).", "r²SCAN single point, 8 runs: from 10 s (8 atoms, 256 k-points, light settings) to 45 s (16 atoms, 128 k-points, spin-polarised, light settings) on 4 vCPUs (Intel Xeon), summing to 3.6 min.", "r²SCAN single point (16 atoms, 128 k-points, spin-polarised, light settings): 14 s on 16 vCPUs (Intel Xeon).", "r²SCAN relaxation (8 atoms, 256 k-points, 5 steps): 32 s on 4 vCPUs (Intel Xeon).", "r²SCAN single point with band energies (8 atoms, 360 k-points, bands at 157 k-points): 27 s on 4 vCPUs (Intel Xeon).", "r²SCAN single point with density of states (8 atoms, 245 k-points, 1,960-point k-mesh for the density of states): 23 s on 4 vCPUs (Intel Xeon).", "r²SCAN+SOC single point with density of states (8 atoms, 245 k-points, 1,960-point k-mesh for the density of states): 39 s on 16 vCPUs (Intel Xeon).", "Together these used 35 vCPU-minutes."]}}